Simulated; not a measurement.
{"formula": "C17H13CoN2Se2", "space_group": "P-1", "property": "electric field gradients and quadrupole couplings", "method": {"name": "r²SCAN+rVV10", "program": "dft", "known_error": "In our tests on 74 crystals, 83 quadrupole couplings of various elements lay typically 10% from the measured ones, and within 25% four times in five, though small ones can be far off."}, "notes": ["The gradients are for atoms at rest. Vzz is the tensor's principal value of largest size. A coupling is the size of eQVzz/h, for the isotope's tabulated quadrupole moment Q (Stone, IAEA, INDC(NDS)-0833, 2021). A site's number counts its element's sites in the structure's order.", "Our tests had no ²H, and no ¹⁴N in a molecule. Where water or a CH₃, NH₃ or NH₄ group turns, a measured coupling is an average, and can be far smaller."], "caution": "The crystal's structure or ground state is in some doubt; see the notes after the results.", "structure": {"cell": {"a": 8.075, "b": 9.096, "c": 10.771, "alpha": 85.94, "beta": 68.96, "gamma": 87.48}, "sites": [["N", "2i", 0.0905, 0.3083, 0.1653], ["N", "2i", 0.3305, 0.6039, 0.9313], ["H", "2i", 0.0079, 0.9554, 0.5856], ["H", "2i", 0.0773, 0.4176, 0.6528], ["H", "2i", 0.1043, 0.9641, 0.0886], ["H", "2i", 0.1493, 0.9208, 0.8534], ["H", "2i", 0.2106, 0.182, 0.5071], ["H", "2i", 0.2102, 0.7693, 0.2216], ["H", "2i", 0.3113, 0.9803, 0.3013], ["H", "2i", 0.2097, 0.4085, 0.8499], ["H", "2i", 0.3302, 0.3381, 0.0138], ["H", "2i", 0.3614, 0.5457, 0.1104], ["H", "2i", 0.4209, 0.0267, 0.6149], ["H", "2i", 0.4214, 0.1687, 0.8278], ["H", "2i", 0.4844, 0.1281, 0.0909], ["Co", "2i", 0.4374, 0.3408, 0.5924], ["C", "2i", 0.0027, 0.7727, 0.7243], ["C", "2i", 0.0734, 0.1081, 0.3265], ["C", "2i", 0.1655, 0.3334, 0.6713], ["C", "2i", 0.1648, 0.8621, 0.0455], ["C", "2i", 0.251, 0.072, 0.2617], ["C", "2i", 0.1897, 0.7271, 0.6564], ["C", "2i", 0.1881, 0.8378, 0.9153], ["C", "2i", 0.2339, 0.2071, 0.5959], ["C", "2i", 0.2258, 0.7555, 0.119], ["C", "2i", 0.2341, 0.3275, 0.7764], ["C", "2i", 0.2595, 0.27, 0.1027], ["C", "2i", 0.2689, 0.7055, 0.861], ["C", "2i", 0.3083, 0.6296, 0.057], ["C", "2i", 0.2992, 0.6805, 0.722], ["C", "2i", 0.3463, 0.1533, 0.1462], ["C", "2i", 0.3468, 0.1262, 0.6517], ["C", "2i", 0.3472, 0.2013, 0.7641], ["Se", "2i", 0.2599, 0.72, 0.4697], ["Se", "2i", 0.4819, 0.4231, 0.3729]], "relaxed_in": "r²SCAN+rVV10", "starting_structure": "a measured one from the Crystallography Open Database"}, "values": {"sites": {"N1": {"Vzz_1e21_V_per_m2": -10.0, "asymmetry": 0.29, "isotope": "14N", "quadrupole_coupling_size_MHz": 4.96, "highest_NQR_line_MHz": 4.08}, "N2": {"Vzz_1e21_V_per_m2": -9.27, "asymmetry": 0.2, "isotope": "14N", "quadrupole_coupling_size_MHz": 4.58, "highest_NQR_line_MHz": 3.67}, "H1": {"Vzz_1e21_V_per_m2": 2.92, "asymmetry": 0.06, "isotope": "2H", "quadrupole_coupling_size_MHz": 0.202, "highest_NQR_line_MHz": 0.154}, "H2": {"Vzz_1e21_V_per_m2": 2.93, "asymmetry": 0.05, "isotope": "2H", "quadrupole_coupling_size_MHz": 0.203, "highest_NQR_line_MHz": 0.154}, "H3": {"Vzz_1e21_V_per_m2": 2.89, "asymmetry": 0.04, "isotope": "2H", "quadrupole_coupling_size_MHz": 0.2, "highest_NQR_line_MHz": 0.152}, "H4": {"Vzz_1e21_V_per_m2": 2.9, "asymmetry": 0.06, "isotope": "2H", "quadrupole_coupling_size_MHz": 0.201, "highest_NQR_line_MHz": 0.154}, "H5": {"Vzz_1e21_V_per_m2": 2.91, "asymmetry": 0.03, "isotope": "2H", "quadrupole_coupling_size_MHz": 0.201, "highest_NQR_line_MHz": 0.152}, "H6": {"Vzz_1e21_V_per_m2": 2.89, "asymmetry": 0.06, "isotope": "2H", "quadrupole_coupling_size_MHz": 0.2, "highest_NQR_line_MHz": 0.153}, "H7": {"Vzz_1e21_V_per_m2": 2.8, "asymmetry": 0.04, "isotope": "2H", "quadrupole_coupling_size_MHz": 0.193, "highest_NQR_line_MHz": 0.147}, "H8": {"Vzz_1e21_V_per_m2": 2.82, "asymmetry": 0.04, "isotope": "2H", "quadrupole_coupling_size_MHz": 0.195, "highest_NQR_line_MHz": 0.148}, "H9": {"Vzz_1e21_V_per_m2": 2.72, "asymmetry": 0.05, "isotope": "2H", "quadrupole_coupling_size_MHz": 0.188, "highest_NQR_line_MHz": 0.144}, "H10": {"Vzz_1e21_V_per_m2": 2.72, "asymmetry": 0.08, "isotope": "2H", "quadrupole_coupling_size_MHz": 0.188, "highest_NQR_line_MHz": 0.145}, "H11": {"Vzz_1e21_V_per_m2": 2.94, "asymmetry": 0.05, "isotope": "2H", "quadrupole_coupling_size_MHz": 0.203, "highest_NQR_line_MHz": 0.155}, "H12": {"Vzz_1e21_V_per_m2": 2.95, "asymmetry": 0.06, "isotope": "2H", "quadrupole_coupling_size_MHz": 0.204, "highest_NQR_line_MHz": 0.156}, "H13": {"Vzz_1e21_V_per_m2": 2.87, "asymmetry": 0.06, "isotope": "2H", "quadrupole_coupling_size_MHz": 0.198, "highest_NQR_line_MHz": 0.151}, "Co": {"Vzz_1e21_V_per_m2": 11.6, "asymmetry": 0.18, "Vzz_axis": "at 39° to its shortest bond (to C)", "isotope": "59Co", "quadrupole_coupling_size_MHz": 118, "highest_NQR_line_MHz": 25.2}, "C1": {"Vzz_1e21_V_per_m2": 2.53, "asymmetry": 0.49}, "C2": {"Vzz_1e21_V_per_m2": 2.77, "asymmetry": 0.17}, "C3": {"Vzz_1e21_V_per_m2": 2.32, "asymmetry": 0.36}, "C4": {"Vzz_1e21_V_per_m2": 3.59, "asymmetry": 0.13}, "C5": {"Vzz_1e21_V_per_m2": 3.64, "asymmetry": 0.09}, "C6": {"Vzz_1e21_V_per_m2": -2.01, "asymmetry": 0.69}, "C7": {"Vzz_1e21_V_per_m2": 2.59, "asymmetry": 0.23}, "C8": {"Vzz_1e21_V_per_m2": 3.06, "asymmetry": 0.2}, "C9": {"Vzz_1e21_V_per_m2": 2.73, "asymmetry": 0.16}, "C10": {"Vzz_1e21_V_per_m2": 3.41, "asymmetry": 0.33}, "C11": {"Vzz_1e21_V_per_m2": 3.28, "asymmetry": 0.54}, "C12": {"Vzz_1e21_V_per_m2": 2.6, "asymmetry": 0.42}, "C13": {"Vzz_1e21_V_per_m2": 3.19, "asymmetry": 0.62}, "C14": {"Vzz_1e21_V_per_m2": -1.59, "asymmetry": 0.63}, "C15": {"Vzz_1e21_V_per_m2": 3.04, "asymmetry": 0.09}, "C16": {"Vzz_1e21_V_per_m2": 2.53, "asymmetry": 0.19}, "C17": {"Vzz_1e21_V_per_m2": 2.31, "asymmetry": 0.2}, "Se1": {"Vzz_1e21_V_per_m2": 38.4, "asymmetry": 0.71}, "Se2": {"Vzz_1e21_V_per_m2": 30.6, "asymmetry": 0.57}}}, "ground_state": {"method": "r²SCAN+rVV10", "program": "dft", "energy_above_hull_meV_per_atom": 248, "magnetic_order": "none"}, "notes_on_the_results": {"notes": ["By Löwdin's projections, Co's d orbitals hold 7.79 electrons, and dxy + dx²−y² − (dxz + dyz)/2 − dz² is +0.44, with z along the axis of Vzz. These counts move charge from anions to cations, so they compare only between sites with like neighbours, and to about 0.03 electron. A positive imbalance makes Vzz more positive, but uneven p orbitals, which aren't counted, often outweigh it.", "The remaining notes are on the crystal's structure and ground state.", "The crystal's relaxation moved far from the starting structure.", "Its volume ends 5% smaller than in the measured structure from which it began. The calculation leaves out thermal and zero-point expansion.", "In our tests on crystals of molecules, so narrow a gap in r²SCAN+rVV10 was typically 40 to 50% narrower than HSE06's."]}, "run_times": {"this_property": ["r²SCAN+rVV10 single point with electric field gradients (70 atoms, 48 k-points): 37 s on 16 vCPUs (AMD EPYC).", "r²SCAN+rVV10 single point (70 atoms, 48 k-points): 75 s on 16 vCPUs (Intel Xeon).", "Together these used 30 vCPU-minutes."]}}